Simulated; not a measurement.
{"formula": "Mg2Ge", "space_group": "Fm-3m", "property": "sound speeds, the Debye temperature, and rough estimates of the thermal conductivity", "method": {"name": "Christoffel's equation for sound, starting from the crystal as relaxed in vdW-DF2", "program": "VASP 6.6.1", "run_in": "vdW-DF2", "by_quantity": ["Debye temperature, longitudinal speed of sound, transverse speed of sound: vdW-DF2, from the elastic constants"], "in_general": "The elastic constants, from strained cells in the ground state's own method, give the speeds and the Debye temperature. Cahill's model gives the conductivity of a glass, and Slack's formula a rough one for the crystal, with no scattering calculated and the anharmonicity guessed from Poisson's ratio. In our test on 51 measured crystals, with r²SCAN's elastic constants, Slack's was typically off by a factor of 2.6, either way. The ground state's own program gives the stresses. Our own scripts fit the elastic constants to them, and apply the published formulas."}, "values": {"longitudinal_sound_speed_of_a_polycrystal_in_km/s": 5.69, "shear_sound_speed_of_a_polycrystal_in_km/s": 3.61, "Debye_mean_of_the_sound_speeds_in_km/s": 3.97, "highest_sound_speed_in_any_direction_in_km/s": 5.74, "lowest_sound_speed_in_any_direction_in_km/s": 3.57, "acoustic_impedance_of_a_polycrystal_in_MRayl": 16.8, "Debye_temperature_from_the_elastic_constants_in_K": 417, "least_lattice_thermal_conductivity_at_300_K_by_Cahill's_model_in_W/(m_K)": 0.8, "lattice_thermal_conductivity_at_300_K_by_Slack's_formula_in_W/(m_K)": 33.2}, "structure": {"cell": {"a": 6.489}, "sites": [["Mg", "8c", 0.25, 0.25, 0.25], ["Ge", "4a", 0, 0, 0]], "relaxed_in": "vdW-DF2", "starting_structure": "a measured one from the Crystallography Open Database"}, "notes_on_the_results": {"notes": ["Sound, from the elastic constants by VASP's vdW-DF2: in a polycrystal 5.69 km/s lengthwise and 3.61 in shear, from a bulk modulus of 44.3 GPa, a shear modulus of 38.4 GPa and a density of 2.95 g/cm³. Its acoustic impedance is 16.8 MRayl.", "The three waves' speeds in km/s are 5.74, 3.57 and 3.57 along a. Over all directions they range from 3.57 to 5.74.", "Debye temperature: 417 K, from a mean speed of 3.97 km/s, which is over the single crystal's directions and weights the slowest waves most.", "Cahill's model gives 0.80 W/(m K) at 300 K for the conductivity that its lattice would have as a glass, which is roughly the least that it could have.", "Slack's formula gives 33 W/(m K) at 300 K, for 3 atoms in the primitive cell and a Grüneisen parameter of 1.16, which is only guessed from Poisson's ratio, 0.16. No scattering of phonons was calculated."]}, "run_times": {"this_calculation": ["The learned potential PET-OMat, finite-difference Hessian to precondition DFT's relaxation, 2 runs (3 atoms): 9 s each on 4 vCPUs (AMD EPYC).", "VASP, vdW-DF2 relaxation in a fixed cell for the elastic constants, 2 runs (3 atoms, 16×16×16 k-mesh, 2 steps): 2.3 to 3.1 min each on 16 vCPUs (AMD EPYC).", "Together these used 88 vCPU-minutes."]}}